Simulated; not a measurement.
{"formula": "BiIn2GaS6", "space_group": "P2_1/m", "property": "point defect", "of": {"defect": "Mg on Ga's site"}, "method": {"name": "r²SCAN+rVV10 supercell at one k-point, searched from several starting structures in PBEsol, corrected for its size, and set against HSE06's band edges", "program": "VASP 6.6.1, with our DFT code for the band edges and the permittivity, and pydefect 0.10.1 for the correction", "known_error": "Twenty-four acceptors' levels were 0.26 eV from measured ones on average, and mostly too deep, and localised holes were up to 0.8 eV too deep; formation energies were 0.5 eV off for Schottky and Frenkel pairs, nearly all in halides, and a like calculation of neutral oxygen vacancies was 0.8 eV off."}, "notes": ["Charges from +3 to −1 were calculated, in a supercell of 60 atoms whose images lie 11.2 Å apart. There, at one mean-value k-point, away from Γ, VASP relaxed 15 defect structures with PBEsol, and then, with r²SCAN+rVV10, the best at each charge that the defect held. A relaxation stops, often at its first step in the second functional, once it is predicted to gain under 4 meV more in the first or 8 meV in the second, and that gain is counted. One that runs out of steps may have up to 50 meV left. The size correction (after Kumagai and Oba) uses a static permittivity of 13 to 25 by axis.", "This Mg has no valence electron left to give once the defect's charge is −1, so at +1 the further holes are on the host's atoms. Only the nearest neighbours are listed, so longer bonds may be left out. In such a compound of Bi, HSE06's gap may be too wide as well as too narrow, and the levels' depths err with it. The edges' error also passes into the formation energies of charged states, and of those with a shallow or localised carrier.", "The remaining notes are on the crystal's structure and ground state.", "Without spin–orbit coupling, the gap in r²SCAN+rVV10 of a compound of Pb, Bi or Po can be far wider than the real one, as it is in PbTe and Bi₂Te₃.", "With spin–orbit coupling a gap in r²SCAN+rVV10 is usually too narrow, so it needn't be nearer the real one than the gap without."], "caution": "Some of these results are doubtful; see the notes after them.", "values": {"host_band_gap_eV": 2.72, "stable_charges": null, "transition_levels": [{"charges": "0/-1", "above_valence_band_eV": null, "below_conduction_band_eV": null}], "formation_energy_with_fermi_level_at_valence_band_top_eV": {"0": null, "-1": 1.98}, "formation_energy_with_fermi_level_in_mid_gap_eV": 0.62, "growth_for_these_energies": {"favours_the_defect": "most", "chemical_potentials_from_elements_at_0_K_eV": {"Mg": -3.46, "Ga": -2.08}, "in_equilibrium_with": ["elemental S", "solid BiInS₃ (structure by analogy)", "solid MgGa₂S₄ from the Materials Project", "solid MgIn₂S₄ from the Materials Project"]}, "unpaired_electrons": {"0": 1, "-1": 0}}, "structure": {"cell": {"a": 11.186, "b": 3.8, "c": 12.283, "beta": 116.81}, "sites": [["Bi", "2e", 0.0936, 0.25, 0.388], ["In", "2e", 0.2401, 0.25, 0.7764], ["In", "2e", 0.4498, 0.25, 0.3563], ["Ga", "2e", 0.6666, 0.25, 0.9058], ["S", "2e", 0.0109, 0.25, 0.7803], ["S", "2e", 0.2381, 0.25, 0.1309], ["S", "2e", 0.4584, 0.25, 0.7336], ["S", "2e", 0.6418, 0.25, 0.0769], ["S", "2e", 0.656, 0.25, 0.5688], ["S", "2e", 0.8593, 0.25, 0.396]], "relaxed_in": "r²SCAN+rVV10", "starting_structure": "a calculated one from the Materials Project"}, "ground_state": {"method": "r²SCAN+rVV10", "program": "our DFT code", "energy_above_hull_meV_per_atom": 0, "magnetic_order": "none"}, "notes_on_the_results": {"notes": ["Aligned by the mean electrostatic potential, HSE06's valence-band top lies 0.33 eV below r²SCAN+rVV10's, and its conduction-band bottom 0.17 eV above r²SCAN+rVV10's, whose gap is 2.22 eV with the supercell's settings. These values leave out spin–orbit coupling, which narrows the ground state's gap by 0.31 eV. Unless it is said below, a deep level stays put while those edges move, so its depth changes by that edge's shift.", "At a charge of −1, it has 4 S at 2.36 to 2.48 Å, where Ga had 4 S at 2.24 to 2.34 Å. At a charge of +1, it has 4 S at 2.43 to 2.47 Å, where Ga had 4 S at 2.24 to 2.34 Å, and two S have formed a bond of 2.11 Å.", "The following capture's numbers are only for information, and aren't settled, since the energy of one of its two charges isn't. At a charge of 0 the defect can capture an electron from the conduction-band bottom, which frees 2.39 eV. The atoms then move, by 3.8 amu^½ Å in mass-weighted distance, and give 0.58 eV to phonons, so the emission peaks at 1.81 eV. Of that relaxation, 0.15 eV is the correction for the cell's size, mostly for the ions' polarisation beyond it. The motion and its forces are only those within the cell. By the forces that set off that motion, the phonons' mean energy is 25 meV, and so the Huang–Rhys factor is 23. That makes the band 0.28 eV wide at half its height in the cold, and 0.42 eV at 300 K. The two states' parabolas cross 1.4 eV up, which is the classical barrier to capture without light. Any error in HSE06's gap passes into these energies. This capture is at the level (0/−1), 0.33 eV above the valence-band top and 2.39 eV below the conduction-band bottom. That isn't among the levels above, since the state at a charge of 0 misses being stable by 0.17 eV where it comes nearest. In that state the hole traps itself. It is shared by two S, which close from 3.72 to 3.39 Å and hold 50% and 23% of its orbital.", "The charge 0 misses being stable by 0.17 eV. But its hole is taken to move with the valence-band top from r²SCAN to HSE06, which adds 0.33 eV, while those at +1 aren't, in much the same structure. So it may be stable, and its energy and levels aren't settled. Whether a charge more positive than 0 is stable isn't known, since that turns on an energy that this method can't give.", "These numbers aren't settled, and are only for information. The charges that came out stable are +1 and −1. With the Fermi level at the valence-band top, the formation energy came out at 0.98 eV at a charge of +1 and 1.65 eV at 0. A localised carrier's energy is from an orbital of the distorted cell without it, and moves with its band edge from r²SCAN to HSE06. Counted from the valence-band top, the runs put the level (+1/−1) at 0.50 eV.", "With the Fermi level less than 0.74 eV below the conduction-band bottom its energy is below zero, so it would form until it had pushed the Fermi level back."]}, "run_times": {"this_property": ["Our DFT code, r²SCAN single point, 2 runs (20 atoms): 8 s (24 k-points) and 22 s (84 k-points) on 4 vCPUs (AMD EPYC 9R45).", "Our DFT code, r²SCAN single point with band energies, 5 runs (20 atoms): from 17 s (24 k-points, bands at 45 k-points) to 27 s (24 k-points, bands at 57 k-points) on 4 vCPUs, summing to 1.8 min.", "Our DFT code, HSE06 single point with band energies (20 atoms, 20 k-points, bands at 5 k-points): 2.4 min on 32 vCPUs (AMD EPYC).", "Our DFT code, r²SCAN DFPT Γ-point phonons, permittivity and Born charges with their ground state (20 atoms, 40 k-points, further k-points of its own for the field's response): 2.2 min on 16 vCPUs (Intel Xeon).", "pydefect, finite-size charge corrections, 24 runs: 2 to 4 s each on 4 vCPUs, summing to 61 s.", "Its runs, timed or not, include those on the perfect crystal, and any on an element, but not those behind its hull of competing phases."]}}